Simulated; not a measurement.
{"formula": "Sr2Pd6P", "space_group": "C2/m", "property": "relaxed structure and formation energy", "method": {"name": "r²SCAN", "program": "dft", "known_error": "On alloys and other crystals with few anions or none in our tests, it missed measured formation enthalpies by 0.05 eV per atom and volumes by 1.5% on average. Its competing phases and elements may have used any of our builds. Put on one zero, their energies agreed within 0.13 meV per atom in nine of ten, but about one magnetic run in fifty ended in another state."}, "notes": ["A learned potential took the relaxation's first steps, and DFT finished it. No distortion of lower symmetry was looked for, except any that an order of spins or orbitals brings, so the crystal may be unstable against one.", "The hull is built from a list of measured and predicted phases of these elements, in the same method. Most of those were relaxed by a learned potential and then loosely by DFT, which in a few left the potential's cell as it was.", "In our tests the cohesive energies of 22 transition metals missed by 0.4 eV per atom on average, and a compound carries its elements' errors in proportion.", "The states at the Fermi level are averaged over about 0.1 eV.", "A label such as Pd1 counts that element's sites, in the structure's order.", "The formation energy is relative to fcc Sr (ferromagnetic in r²SCAN, unlike the real metal; the moments lower that metal by about 8 meV per Sr atom), fcc Pd (ferromagnetic in r²SCAN, unlike the real metal; the moments lower that metal by about 10 meV per Pd atom) and black P (measured enthalpies usually start from red P or else from white P, which lies higher).", "Our list of phases has no other structure of this formula, so none was compared."], "structure": {"cell": {"a": 10.163, "b": 5.791, "c": 5.899, "beta": 106.37}, "sites": [["Sr", "4i", 0.3674, 0, 0.1822], ["Pd", "4i", 0.1161, 0, 0.7028], ["Pd", "8j", 0.1392, 0.249, 0.3001], ["P", "2a", 0, 0, 0]], "relaxed_in": "r²SCAN", "before_relaxation": {"source": "a calculated one from the Alexandria database", "space_group": "C2/m", "cell": {"a": 10.264, "b": 5.868, "c": 5.918, "beta": 106.52}, "sites": [["Sr", "4i", 0.3675, 0, 0.1839], ["Pd", "4i", 0.117, 0, 0.7051], ["Pd", "8j", 0.1384, 0.2486, 0.2988], ["P", "2a", 0, 0, 0]]}}, "values": {"formation_energy_eV_per_atom": -0.639, "energy_above_hull_meV_per_atom": 79, "cohesive_energy_eV_per_atom": 4.15, "band_gap_eV": 0.0, "states_at_fermi_level_per_eV_per_atom": 0.46, "unenhanced_sommerfeld_coefficient_mJ_per_K2_per_mol_of_atoms": 1.09, "density_g_per_cm3": 8.42, "volume_Å3_per_atom": 18.51, "magnetic_order": "none", "dimensions_of_bonding": 3, "is_polar": false, "nearest_neighbours_Å": {"Pd–P": 2.37, "Sr–Pd": 2.97}, "neighbours": {"Sr": "11 Pd at 2.97 to 3.40 Å", "Pd1": "1 P at 2.37 Å, 7 Pd at 2.84 to 2.96 Å and 3 Sr (2 at 2.97 and 1 at 3.23 Å)", "Pd2": "1 P at 2.41 Å, 6 Pd at 2.76 to 2.96 Å and 4 Sr at 2.98 to 3.40 Å", "P": "6 Pd (2 at 2.37 and 4 at 2.41 Å) [PPd₆ octahedron, angles 74 to 106°]"}, "shortest_distances_of_other_pairs_Å": {"Sr–Sr": 3.89}, "lowest_mixture_of_other_formulas": [{"formula": "SrPd3P", "space_group": "I4_1md", "share_of_atoms": 0.556, "formation_energy_eV_per_atom": -0.86, "structure_is_from": "OQMD"}, {"formula": "SrPd3", "space_group": "R-3m", "share_of_atoms": 0.444, "formation_energy_eV_per_atom": -0.54, "structure_is_from": "Alexandria"}], "energy_above_that_mixture_meV_per_atom": 79}, "notes_on_the_results": {"notes": ["No lower state came from starting with parallel spins."]}, "run_times": {"relaxation_and_ground_state": ["The learned potential PET-MAD, first guess at the structure, which DFT may not use (9 atoms): 17 s on 4 vCPUs (AMD EPYC).", "r²SCAN single point, 4 runs (9 atoms): from 20 s (180 k-points, light settings) to 41 s (180 k-points, spin-polarised, light settings) on 4 vCPUs (Intel Xeon), summing to 1.8 min.", "r²SCAN single point (9 atoms, 540 k-points): 6 s on 16 vCPUs (AMD EPYC).", "r²SCAN relaxation (9 atoms, 288 k-points, 5 steps): 8 s on 16 vCPUs (AMD EPYC).", "r²SCAN single point with band energies (9 atoms, 288 k-points, bands at 398 k-points): 13 s on 16 vCPUs (AMD EPYC).", "Together these used 16 vCPU-minutes."]}}